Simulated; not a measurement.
{"formula": "Sc3Zr3CuTe2", "space_group": "P-62m", "property": "orbital make-up of the electronic states", "method": {"name": "r²SCAN, with Löwdin's projections of the states", "program": "our DFT code", "known_error": "In our tests on 61 crystals, our DFT code and VASP agreed within 0.05 eV on a centre and 1 point on a share nine times in ten, but another choice of orbitals often changes a share by 10 to 60% of itself, and typically moves a centre by 0.1 eV, or by 0.3 for an early metal's d and 0.7 for a metal's p."}, "notes": ["Our DFT code projects the states on free atoms' orbitals, made orthogonal by Löwdin's method, and our own script averages over energy, so counts and shares are approximate.", "A shell's centre is the mean energy of the middle 80% of its filled states, over all its element's atoms, and its marks are the means around their 10% and 90% points. Its count includes its share of the bonds, so a formally empty shell has one too.", "Energies are from the Fermi level, and states are counted down to −12 eV, or −17 for Sc 3d, Zr 4d, Te 5s and Te 5p. A shell may have gaps between its marks, so its centre is a mean and needn't be a level. Weight in a distant band can pull a mark far out, and the centre too.", "Densities of states are of both spins, and are converged to about 5%, except beside narrow peaks and in dips. Those at the Fermi level are averaged over about 0.1 eV, so beside a steep edge they take in its tail.", "The rest of the states lies in shells that aren't named, such as most elements' outer s, or in no orbital, as between the atoms. Most metals' empty p shells aren't projected on, so their neighbours' counts and shares take in part of that weight.", "The d shell of Sc is wide enough to take in part of the neighbours' states, so its weight in the filled states and at the Fermi level can be too high.", "These states are calculated without spin–orbit coupling, which would split Te 5p."], "values": {"filled_shells": {"Sc 3d": {"electrons_per_atom": 1.9, "centre_eV": -1.36, "lower_mark_eV": -4.5, "upper_mark_eV": -0.2}, "Zr 4d": {"electrons_per_atom": 3.4, "centre_eV": -1.73, "lower_mark_eV": -5.6, "upper_mark_eV": -0.3}, "Cu 3d": {"electrons_per_atom": 9.6, "centre_eV": -3.56, "lower_mark_eV": -3.7, "upper_mark_eV": -3.3}, "Te 5s": {"electrons_per_atom": 1.6, "centre_eV": -13.04, "lower_mark_eV": -13.5, "upper_mark_eV": -11.5}, "Te 5p": {"electrons_per_atom": 4.3, "centre_eV": -4.98, "lower_mark_eV": -6.2, "upper_mark_eV": -3.0}}, "states_at_the_fermi_level_per_eV_per_atom": 0.62, "mean_states_per_eV_per_atom_in_ranges_from_the_fermi_level": {"−1.5 to 0 eV": 0.95, "−0.3 to 0 eV": 0.89, "0 to 0.3 eV": 0.57, "0 to 1.5 eV": 0.83}, "shares_at_the_fermi_level_percent": {"Zr 4d": 45, "Sc 3d": 40, "Cu 3d": 2, "Te 5p": 1, "the rest": 11}, "states_at_the_fermi_level_per_eV_per_atom_of_its_element": {"Sc 3d": 0.74, "Zr 4d": 0.84, "Cu 3d": 0.11, "Te 5s": 0.007, "Te 5p": 0.038}}, "structure": {"cell": {"a": 7.761, "c": 3.677}, "sites": [["Sc", "3f", 0.2432, 0, 0], ["Zr", "3g", 0.5953, 0, 0.5], ["Cu", "1b", 0, 0, 0.5], ["Te", "2c", "1/3", "2/3", 0]], "relaxed_in": "r²SCAN", "starting_structure": "a calculated one from the Open Quantum Materials Database"}, "ground_state": {"method": "r²SCAN", "program": "our DFT code", "energy_above_hull_meV_per_atom": 44, "magnetic_order": "none"}, "notes_on_the_results": {"notes": ["Within 1.5 eV of the Fermi level the density of states, per eV and atom and averaged over about 0.1 eV, is highest (1.29) at +1.05 eV. Within 1.5 eV of the Fermi level it is lowest (0.54) at +0.30 eV."]}, "run_times": {"this_property": ["Our DFT code, r²SCAN single point with density of states (9 atoms, 360 k-points, 1,800-point k-mesh for the density of states): 21 s on 16 vCPUs (AMD EPYC)."]}}